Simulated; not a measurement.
{"formula": "Ti2Si2O7", "space_group": "C2/m", "property": "Raman spectrum", "method": {"name": "harmonic modes at Γ, from force constants by displacements in r²SCAN+U", "program": "The DFT code, with our own scripts for the modes and their symmetries", "known_error": "In our tests on 11 magnets with a gap, ten of them with a U, half of 62 measured Raman lines were met within 1.2%, and nine in ten within 3.8%; none of those crystals had an imaginary mode at Γ."}, "notes": ["Only a few kinds of bond are examined in naming a mode's motion, so it may also stretch others.", "The magnetic order has less symmetry than the atoms, and the modes are averaged over its domains, so any splitting that it causes is left out.", "Scattering by magnons is left out.", "A negative frequency is an imaginary one.", "Wavevectors q are in the reciprocal axes of the conventional cell.", "The remaining notes are on the crystal's structure and ground state.", "r²SCAN+U can choose the wrong magnetic order, or give one to a crystal that really has none.", "A U can give moments to a compound with one d electron that really has none, as it does the metal SrVO₃, and VO₂, whose ions really pair."], "caution": "Some of these results are doubtful; see the notes after them.", "values": {"lines_allowed_by_symmetry": 15, "strongest_line_cm-1": null, "strongest_line_percent_of_area": null, "strongest_line_efficiency_1e-9_per_cm_per_sr": null, "total_efficiency_1e-9_per_cm_per_sr": null, "lines": [{"frequency_cm-1": -50, "symmetry": "Bg", "kinetic_energy_and_motion": "Ti 85%"}, {"frequency_cm-1": 204, "symmetry": "Bg", "kinetic_energy_and_motion": "O 81%; turns Si₂O₇ groups"}, {"frequency_cm-1": 249, "symmetry": "Ag", "kinetic_energy_and_motion": "Ti 65%, O 19%, Si 16%"}, {"frequency_cm-1": 289, "symmetry": "Bg", "kinetic_energy_and_motion": "Ti 63%, O 24%"}, {"frequency_cm-1": 297, "symmetry": "Ag", "kinetic_energy_and_motion": "O 80%, Ti 18%; turns Si₂O₇ groups"}, {"frequency_cm-1": 372, "symmetry": "Bg", "kinetic_energy_and_motion": "O 85%; bends Si₂O₇ groups"}, {"frequency_cm-1": 400, "symmetry": "Ag", "kinetic_energy_and_motion": "O 96%; bends Si₂O₇ groups"}, {"frequency_cm-1": 431, "symmetry": "Ag", "kinetic_energy_and_motion": "O 84%; bends Si₂O₇ groups"}, {"frequency_cm-1": 433, "symmetry": "Bg", "kinetic_energy_and_motion": "O 69%, Ti 21%; turns Si₂O₇ groups"}, {"frequency_cm-1": 497, "symmetry": "Ag", "kinetic_energy_and_motion": "Si 47%, O 41%; bends Si₂O₇ groups"}, {"frequency_cm-1": 546, "symmetry": "Bg", "kinetic_energy_and_motion": "O 62%, Si 26%; bends Si₂O₇ groups"}, {"frequency_cm-1": 683, "symmetry": "Ag", "kinetic_energy_and_motion": "Si 62%, O 36%; stretches Si–O symmetrically"}, {"frequency_cm-1": 921, "symmetry": "Bg", "kinetic_energy_and_motion": "O 63%, Si 36%; stretches Si–O antisymmetrically"}, {"frequency_cm-1": 937, "symmetry": "Ag", "kinetic_energy_and_motion": "O 72%, Si 28%; stretches Si–O"}, {"frequency_cm-1": 943, "symmetry": "Ag", "kinetic_energy_and_motion": "O 72%, Si 28%; stretches Si–O"}], "optical_modes_by_where_symmetry_allows_them": {"Raman": "8Ag + 7Bg", "infrared": "6Au + 9Bu"}}, "structure": {"cell": {"a": 6.401, "b": 8.435, "c": 4.606, "beta": 101.97}, "sites": [["Ti", "4g", 0, 0.3106, 0], ["Si", "4i", 0.2282, 0, 0.4067], ["O", "2c", 0, 0, 0.5], ["O", "4i", 0.3957, 0, 0.7249], ["O", "8j", 0.2397, 0.1589, 0.2075]], "relaxed_in": "r²SCAN+U (U = 1.4 eV on Ti)", "starting_structure": "a calculated one from the Open Quantum Materials Database"}, "ground_state": {"method": "r²SCAN+U", "program": "dft", "energy_above_hull_meV_per_atom": 3, "magnetic_order": "antiferromagnetic"}, "notes_on_the_results": {"notes": ["The lines' areas aren't calculated. The DFT code gives a magnet's only in a GGA, and in PBEsol without a U this one has no gap, or almost none.", "An imaginary frequency means that in r²SCAN+U the crystal would distort along that vibration. Moving the atoms along the vibration at 50i cm⁻¹ would lower the space group to P-1.", "Its harmonic spectrum, by frozen waves, has a mode of 149i cm⁻¹ at q = (0, 0, 1/2), so the crystal may distort at 0 K, and all of this is for the undistorted structure."]}, "run_times": {"this_property": ["r²SCAN+U finite-difference Γ-point phonons with their ground state (11 atoms, 144 k-points, spin-polarised): 11 min on 16 vCPUs (AMD EPYC).", "PBEsol single point (11 atoms, 80 k-points, spin-polarised): 9 s on 4 vCPUs (AMD EPYC).", "Together these used 2.9 vCPU-hours."]}}